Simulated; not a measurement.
{"formula": "FeO(OH)", "space_group": "Pnma", "property": "band gap", "method": {"name": "HSE06, without phonons or spin–orbit coupling", "program": "dft", "known_error": "In our tests on 44 magnetic insulators of 3d metals, HSE06 missed the measured gap, mostly an edge of absorption, by 0.7 eV on average, and was usually too wide."}, "notes": ["Excitations within a partly filled d shell can absorb light far below this gap.", "The remaining notes are on the crystal's structure and ground state.", "r²SCAN+U can choose the wrong magnetic order, or give one to a crystal that really has none."], "structure": {"cell": {"a": 9.986, "b": 3.027, "c": 4.615}, "sites": [["Fe", "4c", 0.1464, 0.25, 0.0522], ["O", "4c", 0.3013, 0.25, 0.8001], ["O", "4c", 0.4458, 0.25, 0.3038], ["H", "4c", 0.414, 0.25, 0.1021]], "relaxed_in": "r²SCAN+U (U = 2.5 eV on Fe)", "starting_structure": "a measured one from the Crystallography Open Database"}, "values": {"band_gap_eV": 3.32, "gap_type": "direct", "valence_top_at": "Γ", "conduction_bottom_at": "Γ", "least_direct_gap_eV": 3.32, "sizes_of_the_largest_moments_within_atomic_spheres_μB": {"Fe": 3.97}}, "measured": ["Measured: ordered moment 3.64 μB (for Fe, at 65 K, by neutron diffraction, on a powder).", "Measured: ordered moment 4 μB (α (goethite), for Fe).", "Measured: ordered moment 3.8 μB (powder, for Fe, quoted from Bocquet and Kennedy)."], "ground_state": {"method": "r²SCAN+U", "program": "dft", "energy_above_hull_meV_per_atom": 0, "band_gap_eV": 2.31, "magnetic_order": "antiferromagnetic"}, "run_times": {"this_property": ["HSE06 single point with band energies (16 atoms, 64 k-points, bands at 1 k-point, spin-polarised): 46 s on 16 vCPUs (AMD EPYC)."]}}